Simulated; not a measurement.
{"formula": "AlTaO4", "space_group": "Pbcn", "property": "point defect", "of": {"defect": "Ta vacancy"}, "method": {"name": "HSE06 supercell at one k-point, with the atoms held where r²SCAN left them after a search in PBEsol, and corrected for its size", "program": "VASP 6.6.1, with our DFT code for the band gap and the permittivities, and pydefect 0.10.1 for the correction", "known_error": "This sort of defect wasn't checked systematically, but donors' levels deeper than 0.1 eV were 0.3 eV from measured ones on average, and anion vacancies' 0.5 eV."}, "notes": ["Charges from +3 to −5 were calculated, in a supercell of 96 atoms whose images lie 9.5 Å apart. There, at one mean-value k-point, away from Γ, VASP relaxed 81 defect structures with PBEsol, and then, with r²SCAN, the best at each charge that the defect held. A relaxation stops, often at its first step in the second functional, once it is predicted to gain under 4 meV more in the first or 8 meV in the second, and that gain is counted. One that runs out of steps may have up to 50 meV left. The size correction (after Kumagai and Oba) uses a static permittivity of 17 to 46 by axis.", "Each charge's spin was chosen at a k-point that splits degenerate levels, and in PBEsol unless another came close there, so a higher one may be the true one. Only the nearest neighbours are listed, so longer bonds may be left out.", "The remaining notes are on the crystal's structure and ground state.", "In a wide-gap oxide of Ti, V, Nb, Ta, Mo or W, the gap in r²SCAN is typically 0 to 15% below the measured edge of absorption, by our tests."], "caution": "Some of these results are doubtful; see the notes after them.", "structure": {"cell": {"a": 4.473, "b": 11.286, "c": 4.759}, "sites": [["Al", "4c", 0, 0.0651, 0.25], ["Ta", "4c", 0, 0.3319, 0.25], ["O", "8d", 0.2261, 0.1873, 0.081], ["O", "8d", 0.2329, 0.0573, 0.5771]], "relaxed_in": "r²SCAN", "starting_structure": "a measured one from the Crystallography Open Database"}, "values": {"host_band_gap_eV": 4.96, "stable_charges": null, "transition_levels": [{"charges": "+3/+2", "above_valence_band_eV": null, "below_conduction_band_eV": null}, {"charges": "+2/0", "above_valence_band_eV": null, "below_conduction_band_eV": null}, {"charges": "0/-1", "above_valence_band_eV": null, "below_conduction_band_eV": null}, {"charges": "-1/-2", "above_valence_band_eV": null, "below_conduction_band_eV": null}, {"charges": "-2/-3", "above_valence_band_eV": null, "below_conduction_band_eV": null}, {"charges": "-3/-4", "above_valence_band_eV": null, "below_conduction_band_eV": null}, {"charges": "-4/-5", "above_valence_band_eV": 2.06, "below_conduction_band_eV": 2.9}]}, "ground_state": {"method": "r²SCAN", "program": "our DFT code", "energy_above_hull_meV_per_atom": 0, "magnetic_order": "none"}, "notes_on_the_results": {"notes": ["VASP then ran HSE06 on nine of the defect's structures and on the perfect cell, with the atoms held. Those are the states that were stable in r²SCAN or might become so, and the hybrid hasn't tested any other charge. The valence-band top is the perfect cell's highest level, moved by r²SCAN's step from its k-point to the true top, and the gap of 5.0 eV is HSE06's by our DFT code. These values leave out spin–orbit coupling, which narrows the ground state's gap by 0.02 eV.", "The study in r²SCAN has these doubts. At a charge of +2, but for the move of the valence-band top to HSE06's, holes are bound hardly more deeply than in the perfect crystal, if at all, and may lie on the host. So that charge isn't counted. The closed shell at a charge of +1 came out unstable beside a stable open one, from whose structure it wasn't started. So a lower form or spin of it may have been missed, and its energy and levels aren't settled. With the Fermi level at the conduction-band bottom, Al on Ta's site and a distant vacancy of Al together may cost less, so there this vacancy may turn into such a pair. Whether a charge more positive than +1 is stable isn't known, since that turns on an energy that this method can't give. The hybrid ran only on its structures, so a level beside a charge of +2 and +1 isn't settled here either.", "A hybrid can put a charge's structures and spins in another order than r²SCAN does, and tends to favour bonds between anions. So any other one that r²SCAN had relaxed was to be repeated too, if by r²SCAN's differences of energy it would come within 0.2 eV of being stable in HSE06, or within 0.8 eV where it has more such bonds than r²SCAN's choice. That added four runs, at a charge of +3, +2, −1 and −2. For the charge of +2, a state with one more such bond lies 0.12 eV below the first one that HSE06 ran, and takes its place. r²SCAN had put it about as low as its own choice.", "As the Fermi level rises through the gap, the defect's charge seems to go from +3 to +2, then 0, then −1, then −2, then −3, then −4, then −5. (+3/+2) isn't settled, and came out 0.34 eV above the valence-band top and 4.61 eV below the conduction-band bottom. (+2/0) isn't settled, and came out 1.13 eV above the valence-band top and 3.83 eV below the conduction-band bottom. It takes more than one electron at once (negative U), and there the charge +1 lies 0.61 eV higher. (−4/−5) lies 2.06 eV above the valence-band top and 2.90 eV below the conduction-band bottom.", "At a charge of −5, its 6 nearest O (at first 1.91 to 2.08 Å away) move by 0.2 to 0.5 Å outwards. At a charge of −4, with one unpaired electron and 84% of the atoms' spin on one O, its 6 nearest O (at first 1.91 to 2.08 Å away) move by 0.1 to 0.4 Å outwards. At a charge of −3, with two unpaired electrons and 84% of the atoms' spin on two O, its 6 nearest O (at first 1.91 to 2.08 Å away) move about 0.15 Å outwards. At a charge of −2, with one unpaired electron and 77% of the atoms' spin on one O, one O atom nearby moves 1.9 Å, into the empty site, and then has 1 O at 1.36 Å. At a charge of −1, one O atom nearby moves 2.0 Å, into the empty site, and then has 2 O at 1.47 to 1.51 Å. At a charge of 0, with one unpaired electron and 87% of the atoms' spin on three O, one O atom nearby moves 2.2 Å, into the empty site, and then has 2 O at 1.39 Å. At a charge of +2, with one unpaired electron and 56% of the atoms' spin on two O, one O atom nearby moves 2.8 Å, into the empty site, and then has 2 O at 1.36 to 1.46 Å, while one other O atom moves 2.1 Å, and 4 atoms have between them formed 3 O–O bonds of 1.36 to 1.46 Å. At a charge of +3, with two unpaired electrons and 72% of the atoms' spin on two O, one O atom nearby moves 1.8 Å, into the empty site, and then has 2 O at 1.38 to 1.59 Å, while one other O atom moves 1.7 Å towards the site, and 4 atoms have between them formed 2 O–O bonds of 1.37 Å.", "At a charge of 0, HSE06 leaves a force of 1.4 eV/Å, net of any in the perfect cell, on an atom, so that state might gain up to some tenths of an eV by relaxing.", "At a charge of −3 or above, the vacancy's holes can bond the anions around it in many ways. So further starting structures brought those anions together, or moved one towards the empty site. The most promising new structures, if any, were also relaxed in r²SCAN, and count where it finds them clearly lower. A still lower one isn't ruled out. At a charge of −5 the correction for the cell's size is 1.8 eV. It takes the charge as a point, and hasn't been tested here at so high a charge, so what rests on that state is less sure than usual.", "The charges −1, −2, −3 and −4 are stable by 0.04 eV at most, which is within this method's error, so they may not all be stable. In such a compound of Ta, HSE06's gap may be too wide as well as too narrow, and the levels' depths err with it.", "Separate calculations, on this crystal or similar ones, suggest that, at a charge of −1, −2, −3, −4 or −5, the vacancy may have a lower structure than this search found. So the values that this is estimated to change most aren't given, and others may be off by some tenths of an eV. The other values and notes are for the structures that were found, which may persist behind a barrier that wasn't calculated."]}, "run_times": {"this_property": ["Our DFT code, r²SCAN single point (24 atoms, 40 k-points): 12 s on 4 vCPUs (Intel Xeon Platinum 8259CL).", "Our DFT code, HSE06 single point with band energies (24 atoms, 30 k-points, bands at 3 k-points): 61 s on 16 vCPUs (AMD EPYC).", "Our DFT code, r²SCAN single point with band energies (24 atoms, 108 k-points, bands at 4 k-points): 14 s on 4 vCPUs (AMD EPYC).", "Our DFT code, r²SCAN DFPT Γ-point phonons, permittivity and Born charges with their ground state (24 atoms, 40 k-points, further k-points of its own for the field's response): 39 s on 16 vCPUs (AMD EPYC).", "pydefect, finite-size charge corrections, 108 runs: 2 to 4 s each on 4 vCPUs, summing to 4.4 min.", "Its runs, timed or not, include those on the perfect crystal, and the semilocal search for the defect's structures."]}}